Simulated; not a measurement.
{"film": "amorphous Ga–Zn oxide (Ga:Zn = 5:1)", "defect": "two H in an oxygen vacancy", "method": "Plane-wave PAW DFT in VASP 6.6.1, with the potentials In_d, Ga_d_GW, Zn, O and H, at 450 eV, in a periodic amorphous cell of about 72 metal atoms, made self-consistent at the one k-point (¼, ¼, ¼). Each run begins with a rough one in PBEsol, which in a charged cell gives a BRMIX warning, as it starts from neutral atoms. Every run is a single point at a structure that r²SCAN relaxed in our DFT code, in a cell that a learned potential had quenched. A defect's structure is a minimum from a search about one site. It needn't be the lowest there, nor its charge the stable one. The cell has one defect for about 100 O, and a uniform background cancels any charge. Its O are matched to the perfect film's by the least movement, which also names any vacant site, and a distance from the defect is from the nearest of that site and its H. r²SCAN and LAK are meta-GGAs, and HSE06 is a screened hybrid. A shift is a core electron's binding energy, as XPS sees it, less its element's mean in the perfect cell. An initial-state shift has no hole, and is that of the depth of r²SCAN's 1s level, for the metals too. A shift with the hole comes from the cost in total energy of taking an electron from one atom's O 1s, In 3d, Ga 2p or Zn 2p shell and out of the cell, while the valence electrons relax, without spin, and the atoms and the other core electrons are held. That cost less the 1s level's depth is set against its mean over eight O, or two atoms of that metal, drawn at random from the perfect cell, and the difference is added to the initial-state shift. A defect's cell is aligned with the perfect one on the levels of the half of the atoms that lie furthest from the defect. The atoms described are any hydroxyl's O, the nearest metal to any H on metal and, where electrons are trapped, the nearby metal or pair of metals whose spheres gain most s electrons in r²SCAN. Beside an H, those must also match the metals that hold the electrons in our DFT code. If that leaves no O or no metal, the most changed one is added, which is that within 4 Å whose 1s level the defect moves most, up or down. In, Ga and Zn count as bonded to O within 2.65, 2.35 and 2.5 Å, and to H within 2.45, 2.2 and 2.25, and H to O within 1.3.", "film's_making": "The film is modelled by 8 cubic, periodic and stoichiometric cells of 174 atoms, with no surface and no hydrogen of their own. A learned potential cooled each from a melt, at 10 K/ps from 1,900 to 700 K, at no pressure. r²SCAN relaxed the cells to zero pressure, though a cube keeps a shear stress of about 1 GPa, and aged them: it put a vacancy (neutral, and +2) or a proton at each O, or a hydride beside each metal atom, relaxed, undid that and relaxed again, and kept any form that was over 0.04 eV lower with no O–O or metal–metal bond. A wider search can still find lower ones. A sputtered or ALD film isn't made so, and its structure may differ.", "known_errors": "An initial-state shift can have the wrong sign beside a defect: in our first 450 or so defects, r²SCAN's hole added 0.4 to 1.0 eV at a hydroxyl, and took 0.3 to 1.0 eV from a metal with trapped electrons, 0.2 ± 0.1 from a hydride's metal and 0.1 ± 0.2 from an O beside a vacancy. Beside a charged defect that was alone, with no free carriers, the shifts would be roughly 0.2 eV higher for each positive charge and lower for each negative one, which can be 100% of them, and that isn't added. The few drawn atoms leave the zero of the shifts with a hole unsure by about 0.04 eV, or 8% of a shift of 0.5 eV. In five defects' cells, a cutoff of 600 eV or four k-points moved r²SCAN's shifts by at most 0.01 eV, or 2% of their mean size. Between gases, such shifts were within about 5% of those of PySCF with all electrons, though each metal had only two or three gases. No larger cell was tried, and no second code has repeated a film.", "lab_check": "Against hydroxyls' measured O 1s shifts in eight crystalline hydroxides and oxyhydroxides, r²SCAN's were 14% (0.16 eV) off on average, mostly too small, which passes our bar of 25%. LAK's and HSE06's were 12% off. In amorphous InGaZnO₄, ZnGa₂O₄ and ZnAl₂O₄, seven separations of O 1s from a metal's line, less the same in that metal's own oxide, were 92% (0.23 eV) off in r²SCAN, which misses that bar, though the sources themselves scatter by 0.1 to 0.3 eV. The shifts of metal–metal bonds in GaSe and InSe had the right sign and were 33% too small, but are too few for a test. No shift at a vacancy or a hydride was checked.", "series": "XPS shifts: pairs of H in oxygen vacancies in amorphous Ga–Zn oxide (Ga:Zn = 5:1)", "cell": {"name": "cell 7, site 93", "atoms_with_no_defect": "Ga60 Zn12 O102", "side_Å": 12.86, "film's_density_g/cm³": 5.2}, "charge": "+2", "hydrogen_is": "one H on metal and a hydroxyl", "metals_about_the_vacant_site_in_the_perfect_film": "Ga3", "atoms_within_4_Å_of_the_defect_or_described_below,_by_their_numbers_in_this_cell,_xyz_in_Å": "the vacant site: -3.67 1.78 0.94; H 173: 0.00 0.00 0.00; H 174: -4.52 -0.23 2.59; O 73: -5.46 -0.03 2.08; O 120: -3.55 -0.76 3.32; Ga 11: 0.87 0.06 1.33; O 129: -2.62 0.60 0.51; Ga 8: -1.52 -0.46 -0.70; O 134: -5.33 1.94 0.16; Ga 59: -4.18 0.76 -0.69; Ga 46: -1.73 1.77 1.63; O 113: -0.80 -2.14 -0.43; Ga 22: 6.35 -1.42 2.68; Ga 41: -4.99 3.79 0.59; Ga 44: 0.49 1.52 -1.87; O 100: -1.21 0.86 -1.97; O 143: 0.09 1.52 2.01; O 84: 1.53 -0.01 -2.07; O 125: -3.45 3.84 -0.66; Ga 55: -2.65 0.35 4.38; Ga 53: -6.30 1.55 1.73; O 91: 2.57 0.20 0.67; Ga 18: -3.51 -2.60 3.31; O 152: -5.31 -2.85 2.70; O 119: 0.58 -1.36 2.45; O 141: 0.96 2.66 -0.54; O 82: -1.28 3.48 1.19; O 171: -3.77 4.71 1.65; O 128: -2.00 1.79 3.48; Ga 38: 2.78 -0.77 -1.00; Zn 69: -0.58 -2.69 1.44; O 77: 5.72 -0.65 4.22; O 149: -6.13 3.28 2.17; O 124: -3.83 1.62 -2.39; Ga 51: -2.27 4.82 0.44; O 172: -5.36 -0.78 -0.71; O 132: -3.69 1.34 5.59; O 123: -3.08 -0.80 -1.72; Ga 21: 0.64 3.30 1.37; O 145: 2.72 -2.46 -0.32; O 131: 5.26 -1.83 1.20; Ga 50: -3.63 3.45 -2.43; Ga 6: -0.38 -3.35 -1.77; O 158: 4.79 1.16 2.18; O 112: -2.18 -3.25 2.28", "atoms": [{"line": "O 1s of atom 73", "is": "a hydroxyl's O", "neighbours_(and_how_many_O_each_metal_has)": "Ga at 1.82 Å (4 O), Ga at 1.85 Å (4 O); H at 1.089 Å", "from_the_defect_Å": 1.09, "in_the_perfect_film": "Ga at 1.80 Å (4 O), Ga at 1.84 Å (4 O), Ga at 1.93 Å (5 O)", "moved_from_there_Å": 0.59, "initial-state_shift_in_r²SCAN_eV": 0.48, "of_which_the_change_from_the_perfect_film_eV": 0.62, "shift_with_the_hole_eV": {"r²SCAN": 0.91, "LAK": 0.98, "HSE06": 0.94}}, {"line": "Ga 2p of atom 11", "is": "the nearest metal to an H on metal", "neighbours": "O at 1.79, 1.83 and 1.83 Å; H at 1.59 Å; nearest metal Ga at 3.08 Å", "from_the_defect_Å": 1.59, "in_the_perfect_film": "O at 1.79, 1.82, 1.85 and 1.87 Å; nearest metal Ga at 3.04 Å", "moved_from_there_Å": 0.58, "initial-state_shift_in_r²SCAN_eV": 0.23, "of_which_the_change_from_the_perfect_film_eV": 0.14, "shift_with_the_hole_eV": {"r²SCAN": 0.11, "LAK": 0.06, "HSE06": 0.11}}], "other_atoms_within_4_Å": {"columns": "the atom (and its neighbours), its distance from the defect in Å, its initial-state shift in r²SCAN, and the change in that from the perfect film, in eV", "rows": ["O 120 (Ga2) 1.32 0.10 0.69", "O 129 (Ga3) 1.63 0.79 0.29", "Ga 8 (4 O and 1 H, was 4 O) 1.74 0.27 0.14", "O 134 (Ga3) 1.84 0.22 0.86", "Ga 59 (5 O) 1.99 0.62 0.75", "Ga 46 (4 O) 2.06 0.42 0.60", "O 113 (Ga2Zn) 2.32 0.19 -0.26", "Ga 22 (4 O) 2.32 0.64 0.29", "Ga 41 (5 O, was 6 O) 2.43 -0.43 0.16", "Ga 44 (4 O) 2.46 -0.20 -0.42", "O 100 (Ga3) 2.47 -0.20 -0.54", "O 143 (Ga3) 2.52 -0.17 0.34", "O 84 (Ga2Zn) 2.57 -0.03 -0.10", "O 125 (Ga3) 2.61 -0.42 0.10", "Ga 55 (4 O) 2.66 0.15 0.29", "Ga 53 (4 O) 2.66 0.24 0.42", "O 91 (Ga3) 2.67 0.56 -0.18", "Ga 18 (4 O) 2.68 -0.07 0.17", "O 152 (Ga3) 2.74 0.85 0.14", "O 119 (Ga2Zn) 2.86 0.51 -0.03", "O 141 (Ga2Zn) 2.88 -0.56 -0.24", "O 82 (Ga3) 2.94 -0.24 -0.18", "O 171 (Ga3) 3.02 -0.56 0.15", "O 128 (Ga3) 3.04 0.69 0.42", "Ga 38 (4 O) 3.05 0.31 -0.06", "Zn 69 (4 O) 3.10 -0.07 -0.22", "O 77 (Ga3) 3.11 0.33 0.08", "O 149 (Ga3) 3.14 -0.17 0.35", "O 124 (Ga3, was Ga2Zn) 3.33 0.41 0.57", "Ga 51 (5 O) 3.39 -0.37 -0.14", "O 172 (Ga3) 3.45 0.62 0.50", "O 132 (Ga3) 3.49 0.90 0.18", "O 123 (Ga4, was Ga3) 3.62 0.35 0.08", "Ga 21 (6 O) 3.63 -0.58 -0.24", "O 145 (Ga3) 3.68 0.29 -0.07", "O 131 (Ga3) 3.74 1.25 0.37", "Ga 50 (4 O) 3.76 0.07 0.27", "Ga 6 (4 O) 3.81 -0.20 -0.17", "O 158 (Ga3) 3.83 0.54 0.06", "O 112 (GaZn2) 3.83 -0.55 -0.13"]}, "initial-state_shifts_in_r²SCAN_of_the_cell's_100_O_other_than_a_hydroxyl's": {"mean_change_from_the_perfect_film_of_the_25_within_4_Å_eV": 0.14, "greatest_eV": {"here": 1.25, "at_the_same_sites_in_the_perfect_film": 0.88}, "number_over_+0.8_eV": {"here": 5, "at_the_same_sites_in_the_perfect_film": 3}}, "rough_addition_to_the_shifts_beside_the_defect_if_it_were_alone,_with_no_background_or_free_carriers,_as_a_point_charge_in_the_film's_calculated_static_permittivity_eV": 0.49, "mean_seconds_for_one_hole_on_16_vCPUs,_with_the_last_two_starting_from_r²SCAN's_orbitals": {"the start in PBEsol": 244, "r²SCAN": 290, "LAK": 310, "HSE06": 2640}, "run_times": ["r²SCAN ground state, with core levels and field gradients, in VASP, 2 runs (174 to 175 atoms): 448 to 826 s each on 16 vCPUs (AMD EPYC, Intel Xeon).", "single points with a core hole in r²SCAN, then LAK, then HSE06, in VASP, 2 runs (175 atoms): 2,897 to 4,074 s each on 16 vCPUs (AMD EPYC, Intel Xeon).", "LAK ground state, with core levels and field gradients, in VASP (175 atoms): 596 s on 16 vCPUs (AMD EPYC).", "HSE06 ground state, with core levels and field gradients, in VASP (175 atoms): 3,149 s on 16 vCPUs (Intel Xeon)."]}